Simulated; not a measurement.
{"formula": "Sr2GaPaO6", "space_group": "P2_1/c", "property": "band gap", "method": {"name": "HSE06, without phonons or spin–orbit coupling, but for the values that name the coupling", "program": "dft", "known_error": "In our three tests on gaps that end in an empty f level, HSE06 without spin–orbit coupling lay 0 to 1.1 eV above the measured optical gap."}, "notes": ["The change that spin–orbit coupling makes to the gap is from HSE06 made self-consistent with it.", "Coordinates of k are in the reciprocal axes of the conventional cell.", "The remaining notes are on the crystal's structure and ground state.", "Few compounds of Pa have been made, so a missing competing phase is likelier than usual."], "values": {"band_gap_eV": 5.2, "gap_type": "direct", "valence_top_at": "zone-boundary point k = (0.5, 0, 0)", "conduction_bottom_at": "zone-boundary point k = (0.5, 0, 0)", "least_direct_gap_eV": 5.2, "band_gap_with_spin_orbit_eV": 4.92, "gap_type_with_spin_orbit": "indirect", "least_direct_gap_with_spin_orbit_eV": 4.96}, "structure": {"cell": {"a": 5.791, "b": 5.804, "c": 9.999, "beta": 125.03}, "sites": [["Sr", "4e", 0.2414, 0.0278, 0.7484], ["Ga", "2a", 0, 0, 0], ["Pa", "2d", 0.5, 0, 0.5], ["O", "4e", 0.1713, 0.227, 0.4639], ["O", "4e", 0.2346, 0.7094, 0.4634], ["O", "4e", 0.3091, 0.0141, 0.2401]], "relaxed_in": "r²SCAN", "starting_structure": "a calculated one from the Alexandria database"}, "ground_state": {"method": "r²SCAN", "program": "dft", "energy_above_hull_meV_per_atom": 35, "band_gap_eV": 3.62, "band_gap_with_spin_orbit_eV": 3.35, "magnetic_order": "none"}, "run_times": {"this_property": ["HSE06 single point with band energies, 2 runs (20 atoms): 28 s (18 k-points, bands at 2 k-points) and 2.2 min (24 k-points, bands at 6 k-points) on 16 vCPUs.", "HSE06+SOC single point with band energies (20 atoms, 18 k-points, bands at 2 k-points): 7.6 min on 32 vCPUs (Intel Xeon).", "Together these used 4.8 vCPU-hours."]}}